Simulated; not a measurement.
{"formula": "K4Na2Si6O15", "space_group": "C2/c", "property": "doping limits", "method": {"name": "r²SCAN supercells of the charged native defects, at one k-point, corrected for their size, and set against HSE06's band edges", "program": "VASP 6.6.1, with our DFT code for the band edges and the permittivity, and pydefect 0.10.1 for the correction", "known_error": "Where two crystals' limits differed by 0.75 eV or more, the one with the lower value had reached the higher measured carrier density in 26 of 26 p-type pairs, mostly against three oxides, and 36 of 47 n-type ones, and in wide gaps the limits can be too hopeful by 0.7 eV or more."}, "notes": ["A limit is the Fermi level at which the first of these native defects costs nothing, and says nothing of whether a dopant dissolves or is shallow.", "The remaining notes are on the crystal's structure and ground state.", "The gap in r²SCAN is typically 20 to 30% too narrow, by our tests."], "caution": "Some of these results are doubtful; see the notes after them.", "structure": {"cell": {"a": 19.759, "b": 7.329, "c": 12.685, "beta": 117.91}, "sites": [["K", "8f", 0.0634, 0.1257, 0.1686], ["K", "8f", 0.2479, 0.3167, 0.1634], ["Na", "8f", 0.0813, 0.4121, 0.5904], ["Si", "8f", 0.0665, 0.2463, 0.887], ["Si", "8f", 0.1507, 0.1076, 0.5007], ["Si", "8f", 0.1746, 0.4531, 0.3856], ["O", "4e", 0, 0.7249, 0.25], ["O", "8f", 0.0422, 0.3157, 0.9815], ["O", "8f", 0.0867, 0.0254, 0.8961], ["O", "8f", 0.1321, 0.3089, 0.435], ["O", "8f", 0.1441, 0.1144, 0.6194], ["O", "8f", 0.1457, 0.3434, 0.9021], ["O", "8f", 0.1596, 0.4164, 0.2545], ["O", "8f", 0.234, 0.04, 0.5144]], "relaxed_in": "r²SCAN", "starting_structure": "a measured one from the Crystallography Open Database"}, "values": {"host_band_gap_eV": 5.99, "p_type_limit_above_valence_band_eV": null, "n_type_limit_below_conduction_band_eV": 0.25, "growth_for_these_limits": "the best for each doping", "are_only_lower_bounds": true}, "ground_state": {"method": "r²SCAN", "program": "our DFT code", "energy_above_hull_meV_per_atom": 4, "magnetic_order": "none"}, "notes_on_the_results": {"notes": ["The limits are from vacancies of K, Na, Si and O; interstitial K, Na, Si and O; the antisites O on K, O on Na, O on Si, K on O, Na on O, Si on O and Si on Na. Of the sites of O, only three were calculated. Net charges are in brackets, with any spin. With its electrons paired, each is taken at its usual charges, or, if it has none, at growing charges of both signs, up to one that is too great for it, and beyond 4 only as far as its ions' full charges lead. Unpaired electrons are tried where one of those states has a level for them. A listed state needn't be the defect's stable one anywhere in the gap, and at a high charge may include carriers that the host traps beside it. The supercell has 108 atoms, and its images lie 10.5 Å apart. There, at one mean-value k-point, away from Γ, VASP relaxed 131 defect structures with PBEsol, and then, with r²SCAN, each defect's best at each charge that it held. A relaxation stops, often at its first step in the second functional, once it is predicted to gain under 4 meV more in the first or 8 meV in the second, and that gain is counted. One that runs out of steps may have up to 50 meV left. The size correction (after Kumagai and Oba) uses a static permittivity of 5.1 to 6.9 by axis.", "Aligned by the mean electrostatic potential, HSE06's valence-band top lies 0.82 eV below r²SCAN's, and its conduction-band bottom 0.27 eV above r²SCAN's, whose gap is 4.90 eV with the supercell's settings. The chemical potentials are bounded by the crystal's competing phases, calculated in our DFT code with r²SCAN at 0 K, and by O₂ at 1000 K and 1 bar, with free energies from CODATA and the NIST-JANAF tables. Any lower form of its own formula is ignored. These energies put the crystal 4 meV per atom above its competing phases of other formulas, which is within the functional's error, so it is taken as level with them, which narrows the chemical potentials' range or fixes them.", "p-type limit: not settled, since a calculation gave no energy for interstitial Si (4+) and the whole cell rearranged around one form of interstitial Na (+) and Si on Na (3+), which might pin first. The structures that did settle put it at 1.53 eV or more, counted from the valence-band top into the gap. With the Fermi level at that value, interstitial Na (+) costs nothing. This is with chemical potentials, counted from the elements at 0 K, of −2.63 eV for K, −2.66 eV for Na, −6.95 eV for Si and −1.10 eV for O, in equilibrium with O₂ gas at 1000 K and 1 bar, solid KNaSi₂O₅ from the Materials Project, solid K₂Si₂O₅ (structure by analogy) and solid K₂Si₄O₉ from the Materials Project.", "In that growth, with the Fermi level at the valence-band top, the formation energies, in the order in which the donors would pin it, are −1.53 eV for interstitial Na (+), −1.43 eV for interstitial K (+), −1.84 eV for the O vacancy (2+), −2.31 eV for Na on O (3+), 0.78 eV for Na on O (2+, spin 1/2), 0.82 eV for K on O (2+, spin 1/2), 2.14 eV for the O vacancy (+, spin 1/2), 2.97 eV for Na on O (+), 3.02 eV for K on O (+), 3.66 eV for O on Na (+) and 6.16 eV for O on Si (+, spin 3/2). For K on O (3+), a lower form of Na on O (3+), Si on O (2+) and Si on O (4+) there is only a rough estimate from PBEsol, by which each would pin the Fermi level later. Interstitial Na (+) has 4 O at 2.28 to 2.42 Å and 1 Na at 2.61 Å, and one K atom has moved 0.8 Å away from it.", "n-type limit: 0.25 eV, counted from the conduction-band bottom into the gap. With the Fermi level there, the K vacancy (−) costs nothing. This is with chemical potentials, counted from the elements at 0 K, of −0.60 eV for K, −0.63 eV for Na, 0.00 eV for Si and −4.69 eV for O, in equilibrium with elemental Si, solid KNaSi₂O₅ from the Materials Project, solid K₂Si₂O₅ (structure by analogy) and solid Na₂SiO₃ from the Materials Project. The limit depends on how stable solid K₂Si₂O₅ really is, for which only a predicted structure was used.", "In that growth, with the Fermi level at the conduction-band bottom, the formation energies, in the order in which the acceptors would pin it, are −0.25 eV for the K vacancy (−), 0.02 eV for the Na vacancy (−), 0.81 eV for O on K (3−), 0.82 eV for interstitial O (2−), 1.38 eV for Si on O (2−), 3.03 eV for O on Na (2−, spin 1/2), 3.04 eV for O on K (2−, spin 1/2), 1.94 eV for Si on O (−, spin 1/2), 9.28 eV for O on Si (3−, spin 1/2), 3.30 eV for interstitial O (−, spin 1/2), 5.38 eV for O on K (−), 5.40 eV for O on Na (−), 11.64 eV for O on Si (2−) and 14.06 eV for O on Si (−, spin 1/2). For the Si vacancy (4−), O on Na (3−), a lower form of O on Si (2−), O on Si (4−) and O on Si (6−) there is only a rough estimate from PBEsol, by which each would pin the Fermi level later. Around the K vacancy (−), its 5 nearest O (at first 2.61 to 2.92 Å away) move by up to 0.7 Å outwards.", "HSE06 often falls short in a gap this wide. DD-RSH-CAM, a hybrid whose exact exchange follows the crystal's screening in r²SCAN, puts the band edges 9.0 eV apart, by our DFT code and without spin–orbit coupling. In oxides that is often 0.5 eV or more too wide. With its edges in place of HSE06's, the same defects would give an n-type limit of 1.13 eV. That can't be trusted across so large a difference, but the limits from HSE06 are probably too hopeful.", "O on K (3+), O on K (2+), O on Na (3+), O on Na (2+), O on Si (2+) and Si on O (6+) are left out, since each doesn't hold that charge here, and takes electrons from the valence band or from distant atoms. K on O (−), Na on O (−), Si on O (4−) and Si on O (3−) are left out, since each doesn't hold that charge here, and gives electrons to the conduction band or to distant atoms. O on K (+) is left out, since it gave no energy, so a limit may in truth lie deeper in the gap. Whether a defect holds a charge was tested only in PBEsol or r²SCAN, so a state that is left out might be held with the Fermi level between r²SCAN's band edge and HSE06's. The n-type limit lies beyond r²SCAN's own band edge, so such a state could pin the Fermi level sooner. One of the runs for each of O on K (3+), O on Si (2+), Na on O (3+), Si on O (4+), Si on O (6+), O on K (−), O on K (3−), O on Na (3−), O on Si (2−), O on Si (4−) and O on Si (6−) gave no usable energy, so a cheaper form may have been missed."]}, "run_times": {"this_property": ["Our DFT code, r²SCAN single point (54 atoms, 16 k-points): 23 s on 4 vCPUs (AMD EPYC).", "Our DFT code, HSE06 single point with band energies (54 atoms, 12 k-points, bands at 2 k-points): 6.3 min on 32 vCPUs (Intel Xeon).", "Our DFT code, r²SCAN single point with band energies (54 atoms, 30 k-points, bands at 4 k-points): 27 s on 4 vCPUs (Intel Xeon 6975P-C).", "Our DFT code, r²SCAN DFPT Γ-point phonons, permittivity and Born charges with their ground state (54 atoms, 16 k-points, further k-points of its own for the field's response): 2.1 min on 16 vCPUs (AMD EPYC).", "pydefect, finite-size charge corrections, 127 runs: 2 to 4 s each on 4 vCPUs, summing to 5.1 min.", "Our DFT code, r²SCAN DFPT permittivity and Born charges with their ground state (54 atoms, 16 k-points, further k-points of its own for the field's response): 54 s on 16 vCPUs (Intel Xeon).", "Our DFT code, RPA@r²SCAN dielectric matrix at one q-point with its ground state (54 atoms, 3 k-points, 3,386 empty bands, 100 eV screening cutoff): 7.5 min on 16 vCPUs (Intel Xeon).", "Our DFT code, DD-RSH-CAM single point (54 atoms, 12 k-points): 9.8 min on 32 vCPUs (Intel Xeon).", "Our DFT code, DD-RSH-CAM's screened stand-in single point with band energies (54 atoms, 12 k-points, bands at 2 k-points): 4.7 min on 32 vCPUs (Intel Xeon).", "Its runs, timed or not, include those on the perfect crystal, and any on an element, but not those behind its hull of competing phases."]}}